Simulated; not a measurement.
{"material": "amorphous Hf₀.₈Sr₀.₂O₁.₅₄N₀.₁₇ on GaN", "family": "amorphous insulators on GaN and silicon carbide", "design": {"channel": "GaN", "host": "Hf", "guest": "Sr", "share": 0.2, "nitrogen": 0.1}, "what": "one periodic stack of amorphous Hf₀.₈Sr₀.₂O₁.₅₄N₀.₁₇ and GaN(0001), with two interfaces", "formula": "Ga120Hf32Sr8H18N128O69", "method": "Quenched from the melt with the learned potential PET-MAD, and partly relaxed in r²SCAN with the channel's inner planes held. The barriers use this stack's line-up, HSE06 edges for the channel, and dielectric-dependent PBE0 edges for the vibrating glass. The channel is two mirrored halves, whose backs are capped with hydrogen and face each other across a gap.", "check_against_measurements": {"summary": "Barriers for holes were compared with 18 photoemission values from three groups, mostly of simple oxides on GaN. A change of insulator within one group's values was 0.63 eV off, against 1.03 eV for predicting no change, but among the metal oxides alone it was hardly better than predicting no change. Barriers for electrons failed the same check (1.6 eV off, no better than no change), and oxynitrides, the interface's own dipole and the other properties are unchecked.", "properties": {"barrier for holes": {"bar": "missed, with an error in a change of 0.63 eV, where 0.5 was allowed and predicting no change gives 1.03", "least_change_taken_as_resolved": "0.65 eV"}}, "failed": {"barrier for electrons": "an error in a change of 1.63 eV, against a bar of 0.50 and 1.60 for predicting no change"}}, "known_limit": "Against 12 measured cases on GaN and SiC, ten of this method's conduction edges were within about 0.8 eV, as often high as low. MgO's was about 3 eV too low, and that of an oxide of Al and Ti 1.5 eV too high. So a change in the barrier for electrons between insulators was no better than predicting none.", "caveats": ["By our own rule, a cell is partly crystallised if its cations' strongest Bragg peak is over half a perfect crystal's. Glassy ones have 0.15 to 0.4 of it, and some lie between.", "The hybrid's gaps of these glasses can miss those of real films by about 2 eV either way. Silica's is 9.9 eV against a measured 8.9 (Afanas'ev and Stesmans, 2000), and MgO's barriers on GaN are 2.3 eV for holes and 0.1 for electrons, against a measured 1.2 and 2.8 (Supardan and colleagues, 2019)."], "against_photoemission": "This very pair wasn't compared. In the check's HfO₂ on GaN, the barrier for holes is 0.31 eV above the median of 2 series of measurements (whose values span 1.3 eV). Nitrogen moves the valence edge, and this design may miss by another amount.", "quench_ps": 13.8, "partly_crystallised": false, "strongest_bragg_peak_of_the_cations": 0.296, "barriers_ev": {"electrons": 2.331, "holes": -0.17}, "r2scan_gap_at_one_k_point_ev": 1.075, "largest_force_left_ev_angstrom": 0.07, "structure_from_learned_potential": {"lattice_angstrom": [[9.567, 5.524, 0.0], [-9.567, 5.524, 0.0], [0.0, 0.0, 46.578]], "sites_fractional": [["Ga", 0.9929, 0.4993, 0.606], ["Ga", 0.1569, 0.8374, 0.6023], ["Ga", 0.9941, 0.0004, 0.5988], ["Ga", 0.1654, 0.3351, 0.6011], ["Ga", 0.3303, 0.6693, 0.594], ["Ga", 0.3332, 0.1668, 0.6018], ["Ga", 0.5021, 0.5003, 0.6027], ["Ga", 0.6659, 0.8426, 0.6028], ["Ga", 0.4876, 0.9946, 0.6022], ["Ga", 0.6631, 0.3348, 0.6017], ["Ga", 0.8254, 0.669, 0.6047], ["Ga", 0.8269, 0.1681, 0.6027], ["N", 0.1603, 0.6677, 0.5905], ["N", 0.3254, 0.9979, 0.5876], ["N", 0.1668, 0.1683, 0.5884], ["N", 0.3338, 0.5021, 0.589], ["N", 0.4967, 0.8347, 0.5871], ["N", 0.497, 0.3338, 0.5878], ["N", 0.6623, 0.6724, 0.5894], ["N", 0.8294, 0.0057, 0.5872], ["N", 0.6579, 0.1625, 0.5895], ["N", 0.8315, 0.5049, 0.5897], ["N", 0.9902, 0.8305, 0.5877], ["N", 0.997, 0.3364, 0.5892], ["Ga", 0.1629, 0.6664, 0.5464], ["Ga", 0.3325, 0.9998, 0.5463], ["Ga", 0.1674, 0.1667, 0.5463], ["Ga", 0.3341, 0.4985, 0.5458], ["Ga", 0.5021, 0.8356, 0.5453], ["Ga", 0.4998, 0.3332, 0.5463], ["Ga", 0.667, 0.6678, 0.5472], ["Ga", 0.8325, 0.001, 0.546], ["Ga", 0.6658, 0.1661, 0.547], ["Ga", 0.8334, 0.5014, 0.5474], ["Ga", 0.998, 0.832, 0.5463], ["Ga", 0.999, 0.3338, 0.5471], ["N", 0.0, 0.5, 0.5329], ["N", 0.1667, 0.8333, 0.5329], ["N", 0.0, 0.0, 0.5329], ["N", 0.1667, 0.3333, 0.5329], ["N", 0.3333, 0.6667, 0.5329], ["N", 0.3333, 0.1667, 0.5329], ["N", 0.5, 0.5, 0.5329], ["N", 0.6667, 0.8333, 0.5329], ["N", 0.5, 0.0, 0.5329], ["N", 0.6667, 0.3333, 0.5329], ["N", 0.8333, 0.6667, 0.5329], ["N", 0.8333, 0.1667, 0.5329], ["Ga", 0.0, 0.5, 0.4909], ["Ga", 0.1667, 0.8333, 0.4909], ["Ga", 0.0, 0.0, 0.4909], ["Ga", 0.1667, 0.3333, 0.4909], ["Ga", 0.3333, 0.6667, 0.4909], ["Ga", 0.3333, 0.1667, 0.4909], ["Ga", 0.5, 0.5, 0.4909], ["Ga", 0.6667, 0.8333, 0.4909], ["Ga", 0.5, 0.0, 0.4909], ["Ga", 0.6667, 0.3333, 0.4909], ["Ga", 0.8333, 0.6667, 0.4909], ["Ga", 0.8333, 0.1667, 0.4909], ["N", 0.1667, 0.6667, 0.4771], ["N", 0.3333, 1.0, 0.4771], ["N", 0.1667, 0.1667, 0.4771], ["N", 0.3333, 0.5, 0.4771], ["N", 0.5, 0.8333, 0.4771], ["N", 0.5, 0.3333, 0.4771], ["N", 0.6667, 0.6667, 0.4771], ["N", 0.8333, 1.0, 0.4771], ["N", 0.6667, 0.1667, 0.4771], ["N", 0.8333, 0.5, 0.4771], ["N", 0.0, 0.8333, 0.4771], ["N", 1.0, 0.3333, 0.4771], ["Ga", 0.1667, 0.6667, 0.4351], ["Ga", 0.3333, 1.0, 0.4351], ["Ga", 0.1667, 0.1667, 0.4351], ["Ga", 0.3333, 0.5, 0.4351], ["Ga", 0.5, 0.8333, 0.4351], ["Ga", 0.5, 0.3333, 0.4351], ["Ga", 0.6667, 0.6667, 0.4351], ["Ga", 0.8333, 1.0, 0.4351], ["Ga", 0.6667, 0.1667, 0.4351], ["Ga", 0.8333, 0.5, 0.4351], ["Ga", 0.0, 0.8333, 0.4351], ["Ga", 1.0, 0.3333, 0.4351], ["N", 0.0, 0.5, 0.4214], ["N", 0.1667, 0.8333, 0.4214], ["N", 0.0, 0.0, 0.4214], ["N", 0.1667, 0.3333, 0.4214], ["N", 0.3333, 0.6667, 0.4214], ["N", 0.3333, 0.1667, 0.4214], ["N", 0.5, 0.5, 0.4214], ["N", 0.6667, 0.8333, 0.4214], ["N", 0.5, 0.0, 0.4214], ["N", 0.6667, 0.3333, 0.4214], ["N", 0.8333, 0.6667, 0.4214], ["N", 0.8333, 0.1667, 0.4214], ["Ga", 0.0, 0.5, 0.3793], ["Ga", 0.1667, 0.8333, 0.3793], ["Ga", 0.0, 0.0, 0.3793], ["Ga", 0.1667, 0.3333, 0.3793], ["Ga", 0.3333, 0.6667, 0.3793], ["Ga", 0.3333, 0.1667, 0.3793], ["Ga", 0.5, 0.5, 0.3793], ["Ga", 0.6667, 0.8333, 0.3793], ["Ga", 0.5, 0.0, 0.3793], ["Ga", 0.6667, 0.3333, 0.3793], ["Ga", 0.8333, 0.6667, 0.3793], ["Ga", 0.8333, 0.1667, 0.3793], ["N", 0.1667, 0.6667, 0.3656], ["N", 0.3333, 1.0, 0.3656], ["N", 0.1667, 0.1667, 0.3656], ["N", 0.3333, 0.5, 0.3656], ["N", 0.5, 0.8333, 0.3656], ["N", 0.5, 0.3333, 0.3656], ["N", 0.6667, 0.6667, 0.3656], ["N", 0.8333, 1.0, 0.3656], ["N", 0.6667, 0.1667, 0.3656], ["N", 0.8333, 0.5, 0.3656], ["N", 0.0, 0.8333, 0.3656], ["N", 1.0, 0.3333, 0.3656], ["H", 0.3333, 1.0, 0.3437], ["H", 0.1667, 0.1667, 0.3437], ["H", 0.3333, 0.5, 0.3437], ["H", 0.5, 0.8333, 0.3437], ["H", 0.6667, 0.6667, 0.3437], ["H", 0.6667, 0.1667, 0.3437], ["H", 0.8333, 0.5, 0.3437], ["H", 0.0, 0.8333, 0.3437], ["H", 1.0, 0.3333, 0.3437], ["Ga", 0.9994, 0.5011, 0.9986], ["Ga", 0.166, 0.8359, 0.0009], ["Ga", 0.9911, 0.9921, 0.9994], ["Ga", 0.1615, 0.3291, 0.0068], ["Ga", 0.3336, 0.6705, 0.999], ["Ga", 0.3323, 0.1636, 1.0], ["Ga", 0.4999, 0.4972, 0.0073], ["Ga", 0.6655, 0.8265, 0.0003], ["Ga", 0.4966, 0.9995, 0.001], ["Ga", 0.671, 0.3381, 0.0002], ["Ga", 0.8361, 0.6639, 0.9997], ["Ga", 0.8224, 0.1571, 0.9973], ["N", 0.1672, 0.6676, 0.014], ["N", 0.332, 0.0002, 0.0149], ["N", 0.162, 0.1618, 0.0133], ["N", 0.3312, 0.4986, 0.013], ["N", 0.5013, 0.8319, 0.0139], ["N", 0.4978, 0.3299, 0.0142], ["N", 0.6672, 0.6626, 0.0143], ["N", 0.8293, 0.9967, 0.0135], ["N", 0.6656, 0.1683, 0.0135], ["N", 0.8353, 0.5008, 0.015], ["N", 0.9979, 0.832, 0.0143], ["N", 0.9928, 0.3269, 0.0122], ["Ga", 0.1663, 0.667, 0.0555], ["Ga", 0.3332, 0.9993, 0.0562], ["Ga", 0.1659, 0.1638, 0.0563], ["Ga", 0.333, 0.5017, 0.0571], ["Ga", 0.5004, 0.8335, 0.0557], ["Ga", 0.5003, 0.3309, 0.0566], ["Ga", 0.6693, 0.6684, 0.0567], ["Ga", 0.8332, 0.0003, 0.0554], ["Ga", 0.6669, 0.1669, 0.0554], ["Ga", 0.8339, 0.5005, 0.056], ["Ga", 1.0, 0.8329, 0.0559], ["Ga", 0.9961, 0.3325, 0.0557], ["N", 0.0, 0.5, 0.0695], ["N", 0.1667, 0.8333, 0.0695], ["N", 0.0, 0.0, 0.0695], ["N", 0.1667, 0.3333, 0.0695], ["N", 0.3333, 0.6667, 0.0695], ["N", 0.3333, 0.1667, 0.0695], ["N", 0.5, 0.5, 0.0695], ["N", 0.6667, 0.8333, 0.0695], ["N", 0.5, 0.0, 0.0695], ["N", 0.6667, 0.3333, 0.0695], ["N", 0.8333, 0.6667, 0.0695], ["N", 0.8333, 0.1667, 0.0695], ["Ga", 0.0, 0.5, 0.1115], ["Ga", 0.1667, 0.8333, 0.1115], ["Ga", 0.0, 0.0, 0.1115], ["Ga", 0.1667, 0.3333, 0.1115], ["Ga", 0.3333, 0.6667, 0.1115], ["Ga", 0.3333, 0.1667, 0.1115], ["Ga", 0.5, 0.5, 0.1115], ["Ga", 0.6667, 0.8333, 0.1115], ["Ga", 0.5, 0.0, 0.1115], ["Ga", 0.6667, 0.3333, 0.1115], ["Ga", 0.8333, 0.6667, 0.1115], ["Ga", 0.8333, 0.1667, 0.1115], ["N", 0.1667, 0.6667, 0.1253], ["N", 0.3333, 1.0, 0.1253], ["N", 0.1667, 0.1667, 0.1253], ["N", 0.3333, 0.5, 0.1253], ["N", 0.5, 0.8333, 0.1253], ["N", 0.5, 0.3333, 0.1253], ["N", 0.6667, 0.6667, 0.1253], ["N", 0.8333, 1.0, 0.1253], ["N", 0.6667, 0.1667, 0.1253], ["N", 0.8333, 0.5, 0.1253], ["N", 0.0, 0.8333, 0.1253], ["N", 1.0, 0.3333, 0.1253], ["Ga", 0.1667, 0.6667, 0.1673], ["Ga", 0.3333, 1.0, 0.1673], ["Ga", 0.1667, 0.1667, 0.1673], ["Ga", 0.3333, 0.5, 0.1673], ["Ga", 0.5, 0.8333, 0.1673], ["Ga", 0.5, 0.3333, 0.1673], ["Ga", 0.6667, 0.6667, 0.1673], ["Ga", 0.8333, 1.0, 0.1673], ["Ga", 0.6667, 0.1667, 0.1673], ["Ga", 0.8333, 0.5, 0.1673], ["Ga", 0.0, 0.8333, 0.1673], ["Ga", 1.0, 0.3333, 0.1673], ["N", 0.0, 0.5, 0.181], ["N", 0.1667, 0.8333, 0.181], ["N", 0.0, 0.0, 0.181], ["N", 0.1667, 0.3333, 0.181], ["N", 0.3333, 0.6667, 0.181], ["N", 0.3333, 0.1667, 0.181], ["N", 0.5, 0.5, 0.181], ["N", 0.6667, 0.8333, 0.181], ["N", 0.5, 0.0, 0.181], ["N", 0.6667, 0.3333, 0.181], ["N", 0.8333, 0.6667, 0.181], ["N", 0.8333, 0.1667, 0.181], ["Ga", 0.0, 0.5, 0.223], ["Ga", 0.1667, 0.8333, 0.223], ["Ga", 0.0, 0.0, 0.223], ["Ga", 0.1667, 0.3333, 0.223], ["Ga", 0.3333, 0.6667, 0.223], ["Ga", 0.3333, 0.1667, 0.223], ["Ga", 0.5, 0.5, 0.223], ["Ga", 0.6667, 0.8333, 0.223], ["Ga", 0.5, 0.0, 0.223], ["Ga", 0.6667, 0.3333, 0.223], ["Ga", 0.8333, 0.6667, 0.223], ["Ga", 0.8333, 0.1667, 0.223], ["N", 0.1667, 0.6667, 0.2368], ["N", 0.3333, 1.0, 0.2368], ["N", 0.1667, 0.1667, 0.2368], ["N", 0.3333, 0.5, 0.2368], ["N", 0.5, 0.8333, 0.2368], ["N", 0.5, 0.3333, 0.2368], ["N", 0.6667, 0.6667, 0.2368], ["N", 0.8333, 1.0, 0.2368], ["N", 0.6667, 0.1667, 0.2368], ["N", 0.8333, 0.5, 0.2368], ["N", 0.0, 0.8333, 0.2368], ["N", 1.0, 0.3333, 0.2368], ["H", 0.3333, 1.0, 0.2587], ["H", 0.1667, 0.1667, 0.2587], ["H", 0.3333, 0.5, 0.2587], ["H", 0.5, 0.8333, 0.2587], ["H", 0.6667, 0.6667, 0.2587], ["H", 0.6667, 0.1667, 0.2587], ["H", 0.8333, 0.5, 0.2587], ["H", 0.0, 0.8333, 0.2587], ["H", 1.0, 0.3333, 0.2587], ["Hf", 0.163, 0.0737, 0.721], ["Sr", 0.2555, 0.5346, 0.6771], ["Sr", 0.2867, 0.6059, 0.8709], ["O", 0.2483, 0.9791, 0.7505], ["Hf", 0.8274, 0.8013, 0.9303], ["O", 0.7012, 0.8749, 0.7634], ["Sr", 0.6525, 0.6327, 0.7902], ["Hf", 0.6682, 0.6514, 0.8662], ["Hf", 0.6229, 0.7838, 0.7253], ["O", 0.4094, 0.0661, 0.8065], ["O", 0.2949, 0.0749, 0.9014], ["O", 0.0425, 0.0704, 0.6878], ["O", 0.9735, 0.0066, 0.6378], ["O", 0.4281, 0.4142, 0.6922], ["O", 0.3701, 0.8688, 0.6933], ["O", 0.0994, 0.778, 0.8027], ["Hf", 0.0108, 0.1896, 0.66], ["O", 0.1836, 0.3557, 0.8663], ["O", 0.3816, 0.8242, 0.7829], ["O", 0.7861, 0.1129, 0.9582], ["O", 0.9879, 0.9208, 0.7402], ["O", 0.4265, 0.9348, 0.6399], ["O", 0.3621, 0.1555, 0.641], ["O", 0.519, 0.7169, 0.683], ["Sr", 0.9325, 0.4997, 0.8066], ["O", 0.4589, 0.9043, 0.8493], ["Hf", 0.6361, 0.9121, 0.8725], ["O", 0.7873, 0.1416, 0.8664], ["Hf", 0.9062, 0.0213, 0.7644], ["O", 0.2279, 0.4708, 0.7278], ["N", 0.8528, 0.5951, 0.7642], ["O", 0.6989, 0.4734, 0.6863], ["O", 0.3247, 0.159, 0.9612], ["Hf", 0.0086, 0.3344, 0.7353], ["Hf", 0.3932, 0.4432, 0.7357], ["O", 0.9076, 0.5061, 0.8587], ["Hf", 0.2843, 0.8391, 0.8184], ["O", 0.5564, 0.0008, 0.9049], ["Hf", 0.6299, 0.6123, 0.6744], ["O", 0.7886, 0.7926, 0.6935], ["O", 0.1363, 0.182, 0.919], ["Hf", 0.6214, 0.9433, 0.9414], ["N", 0.6065, 0.5881, 0.7326], ["Hf", 0.4267, 0.1626, 0.7669], ["O", 0.8274, 0.1646, 0.7534], ["O", 0.3312, 0.6756, 0.9602], ["O", 0.061, 0.1803, 0.74], ["Hf", 0.8194, 0.3486, 0.6692], ["O", 0.1715, 0.854, 0.9608], ["O", 0.232, 0.6254, 0.8174], ["Hf", 0.7512, 0.2965, 0.8664], ["Hf", 0.2653, 0.6078, 0.7728], ["Hf", 0.0223, 0.7839, 0.7648], ["N", 0.7776, 0.633, 0.9018], ["Hf", 0.8447, 0.5053, 0.9355], ["O", 0.0187, 0.049, 0.8629], ["Hf", 0.1799, 0.696, 0.9418], ["O", 0.0715, 0.4305, 0.7748], ["O", 0.9823, 0.4924, 0.6454], ["N", 0.0047, 0.5161, 0.9594], ["O", 0.7677, 0.9397, 0.9106], ["O", 0.8341, 0.6671, 0.9601], ["Hf", 0.3467, 0.8619, 0.7374], ["N", 0.705, 0.8523, 0.8371], ["Hf", 0.5696, 0.9404, 0.6705], ["Hf", 0.5017, 0.2932, 0.6704], ["O", 0.4263, 0.7278, 0.7379], ["O", 0.6815, 0.3744, 0.9619], ["Hf", 0.9766, 0.7003, 0.8778], ["O", 0.3047, 0.209, 0.841], ["Sr", 0.9294, 0.2047, 0.9133], ["O", 0.4987, 0.9984, 0.962], ["O", 0.1757, 0.3383, 0.6408], ["O", 0.3771, 0.5115, 0.7776], ["Hf", 0.9073, 0.9321, 0.8301], ["O", 0.9123, 0.8585, 0.7903], ["N", 0.6139, 0.1599, 0.6821], ["O", 0.675, 0.9805, 0.7087], ["O", 0.6996, 0.287, 0.8231], ["O", 0.7792, 0.334, 0.9098], ["N", 0.5383, 0.7082, 0.8839], ["O", 0.6655, 0.8046, 0.9605], ["O", 0.6688, 0.3386, 0.6407], ["Sr", 0.5298, 0.1993, 0.9303], ["O", 0.5933, 0.2913, 0.7406], ["Hf", 0.5046, 0.2775, 0.8307], ["O", 0.3461, 0.1322, 0.6953], ["Hf", 0.3692, 0.9573, 0.8831], ["O", 0.1192, 0.8883, 0.6944], ["O", 0.8427, 0.1949, 0.6433], ["Hf", 0.9607, 0.8673, 0.6681], ["O", 0.5176, 0.484, 0.6416], ["O", 0.1885, 0.8316, 0.8593], ["O", 0.4928, 0.3352, 0.7905], ["O", 0.9785, 0.9681, 0.96], ["O", 0.0157, 0.3185, 0.6897], ["Hf", 0.1957, 0.1912, 0.8768], ["Hf", 0.7377, 0.4842, 0.7309], ["O", 0.1275, 0.8603, 0.6409], ["Sr", 0.1945, 0.321, 0.8119], ["O", 0.9602, 0.1077, 0.8031], ["Hf", 0.1587, 0.0295, 0.9366], ["O", 0.3163, 0.2411, 0.7457], ["O", 0.8724, 0.7443, 0.8471], ["O", 0.6607, 0.8978, 0.6394], ["O", 0.2998, 0.7888, 0.9068], ["O", 0.1606, 0.7018, 0.7482], ["O", 0.0162, 0.8659, 0.9107], ["N", 0.8462, 0.3741, 0.7164], ["O", 0.5182, 0.0457, 0.7518], ["Hf", 0.6797, 0.1669, 0.7242], ["O", 0.5385, 0.2015, 0.8707], ["Hf", 0.2938, 0.9696, 0.6675], ["Sr", 0.6332, 0.0281, 0.8009], ["O", 0.5783, 0.4826, 0.8418], ["O", 0.8099, 0.6972, 0.6441], ["O", 0.0294, 0.6121, 0.9095]]}, "structure_after_r2scan": {"lattice_angstrom": [[9.567, 5.524, 0.0], [-9.567, 5.524, 0.0], [0.0, 0.0, 46.578]], "sites_fractional": [["Ga", 0.9952, 0.4983, 0.6053], ["Ga", 0.1602, 0.837, 0.602], ["Ga", 0.9968, 0.9994, 0.5992], ["Ga", 0.1667, 0.3321, 0.6007], ["Ga", 0.3326, 0.6699, 0.5945], ["Ga", 0.3372, 0.1664, 0.6036], ["Ga", 0.5031, 0.5048, 0.6029], ["Ga", 0.6695, 0.8411, 0.6027], ["Ga", 0.4918, 0.9938, 0.6028], ["Ga", 0.6648, 0.3343, 0.6021], ["Ga", 0.8288, 0.668, 0.6043], ["Ga", 0.8304, 0.1672, 0.6036], ["N", 0.1624, 0.6675, 0.5899], ["N", 0.33, 0.9987, 0.588], ["N", 0.1705, 0.1661, 0.5884], ["N", 0.3333, 0.5017, 0.5884], ["N", 0.4999, 0.8342, 0.5872], ["N", 0.4986, 0.3358, 0.5888], ["N", 0.6667, 0.6726, 0.5888], ["N", 0.8329, 0.006, 0.5872], ["N", 0.6614, 0.1628, 0.5898], ["N", 0.8327, 0.5032, 0.5893], ["N", 0.9933, 0.8303, 0.5876], ["N", 0.999, 0.335, 0.589], ["Ga", 0.1634, 0.6664, 0.5466], ["Ga", 0.3331, 0.0003, 0.5467], ["Ga", 0.168, 0.1662, 0.5466], ["Ga", 0.3339, 0.4986, 0.5459], ["Ga", 0.5024, 0.8356, 0.5456], ["Ga", 0.4997, 0.3332, 0.5471], ["Ga", 0.6676, 0.668, 0.5472], ["Ga", 0.833, 0.0013, 0.5463], ["Ga", 0.6663, 0.166, 0.5474], ["Ga", 0.8334, 0.5012, 0.5475], ["Ga", 0.9981, 0.8321, 0.5464], ["Ga", 0.999, 0.3334, 0.5472], ["N", 0.0, 0.5, 0.5329], ["N", 0.1667, 0.8333, 0.5329], ["N", 0.0, 0.0, 0.5329], ["N", 0.1667, 0.3333, 0.5329], ["N", 0.3333, 0.6667, 0.5329], ["N", 0.3333, 0.1667, 0.5329], ["N", 0.5, 0.5, 0.5329], ["N", 0.6667, 0.8333, 0.5329], ["N", 0.5, 0.0, 0.5329], ["N", 0.6667, 0.3333, 0.5329], ["N", 0.8333, 0.6667, 0.5329], ["N", 0.8333, 0.1667, 0.5329], ["Ga", 0.0, 0.5, 0.4909], ["Ga", 0.1667, 0.8333, 0.4909], ["Ga", 0.0, 0.0, 0.4909], ["Ga", 0.1667, 0.3333, 0.4909], ["Ga", 0.3333, 0.6667, 0.4909], ["Ga", 0.3333, 0.1667, 0.4909], ["Ga", 0.5, 0.5, 0.4909], ["Ga", 0.6667, 0.8333, 0.4909], ["Ga", 0.5, 0.0, 0.4909], ["Ga", 0.6667, 0.3333, 0.4909], ["Ga", 0.8333, 0.6667, 0.4909], ["Ga", 0.8333, 0.1667, 0.4909], ["N", 0.1667, 0.6667, 0.4771], ["N", 0.3333, 1.0, 0.4771], ["N", 0.1667, 0.1667, 0.4771], ["N", 0.3333, 0.5, 0.4771], ["N", 0.5, 0.8333, 0.4771], ["N", 0.5, 0.3333, 0.4771], ["N", 0.6667, 0.6667, 0.4771], ["N", 0.8333, 1.0, 0.4771], ["N", 0.6667, 0.1667, 0.4771], ["N", 0.8333, 0.5, 0.4771], ["N", 0.0, 0.8333, 0.4771], ["N", 1.0, 0.3333, 0.4771], ["Ga", 0.1667, 0.6667, 0.4351], ["Ga", 0.3333, 1.0, 0.4351], ["Ga", 0.1667, 0.1667, 0.4351], ["Ga", 0.3333, 0.5, 0.4351], ["Ga", 0.5, 0.8333, 0.4351], ["Ga", 0.5, 0.3333, 0.4351], ["Ga", 0.6667, 0.6667, 0.4351], ["Ga", 0.8333, 1.0, 0.4351], ["Ga", 0.6667, 0.1667, 0.4351], ["Ga", 0.8333, 0.5, 0.4351], ["Ga", 0.0, 0.8333, 0.4351], ["Ga", 1.0, 0.3333, 0.4351], ["N", 0.0, 0.5, 0.4214], ["N", 0.1667, 0.8333, 0.4214], ["N", 0.0, 0.0, 0.4214], ["N", 0.1667, 0.3333, 0.4214], ["N", 0.3333, 0.6667, 0.4214], ["N", 0.3333, 0.1667, 0.4214], ["N", 0.5, 0.5, 0.4214], ["N", 0.6667, 0.8333, 0.4214], ["N", 0.5, 0.0, 0.4214], ["N", 0.6667, 0.3333, 0.4214], ["N", 0.8333, 0.6667, 0.4214], ["N", 0.8333, 0.1667, 0.4214], ["Ga", 0.0, 0.5, 0.3793], ["Ga", 0.1667, 0.8333, 0.3793], ["Ga", 0.0, 0.0, 0.3793], ["Ga", 0.1667, 0.3333, 0.3793], ["Ga", 0.3333, 0.6667, 0.3793], ["Ga", 0.3333, 0.1667, 0.3793], ["Ga", 0.5, 0.5, 0.3793], ["Ga", 0.6667, 0.8333, 0.3793], ["Ga", 0.5, 0.0, 0.3793], ["Ga", 0.6667, 0.3333, 0.3793], ["Ga", 0.8333, 0.6667, 0.3793], ["Ga", 0.8333, 0.1667, 0.3793], ["N", 0.1667, 0.6667, 0.3656], ["N", 0.3333, 1.0, 0.3656], ["N", 0.1667, 0.1667, 0.3656], ["N", 0.3333, 0.5, 0.3656], ["N", 0.5, 0.8333, 0.3656], ["N", 0.5, 0.3333, 0.3656], ["N", 0.6667, 0.6667, 0.3656], ["N", 0.8333, 1.0, 0.3656], ["N", 0.6667, 0.1667, 0.3656], ["N", 0.8333, 0.5, 0.3656], ["N", 0.0, 0.8333, 0.3656], ["N", 1.0, 0.3333, 0.3656], ["H", 0.3333, 1.0, 0.3437], ["H", 0.1667, 0.1667, 0.3437], ["H", 0.3333, 0.5, 0.3437], ["H", 0.5, 0.8333, 0.3437], ["H", 0.6667, 0.6667, 0.3437], ["H", 0.6667, 0.1667, 0.3437], ["H", 0.8333, 0.5, 0.3437], ["H", 0.0, 0.8333, 0.3437], ["H", 1.0, 0.3333, 0.3437], ["Ga", 0.0027, 0.5029, 0.9985], ["Ga", 0.1695, 0.8357, 0.0007], ["Ga", 0.9946, 0.9926, 0.9986], ["Ga", 0.1651, 0.33, 0.0062], ["Ga", 0.3355, 0.6687, 0.9995], ["Ga", 0.3365, 0.1637, 0.9996], ["Ga", 0.5032, 0.498, 0.0065], ["Ga", 0.668, 0.828, 0.9996], ["Ga", 0.5014, 0.9998, 0.0002], ["Ga", 0.6748, 0.3393, 0.9993], ["Ga", 0.839, 0.6646, 0.9989], ["Ga", 0.8298, 0.1618, 0.9973], ["N", 0.1705, 0.6687, 0.0145], ["N", 0.3365, 0.0004, 0.0147], ["N", 0.1656, 0.1624, 0.013], ["N", 0.3346, 0.4981, 0.0137], ["N", 0.5037, 0.8316, 0.0139], ["N", 0.5016, 0.331, 0.0139], ["N", 0.6701, 0.6641, 0.0139], ["N", 0.833, 0.998, 0.0133], ["N", 0.6699, 0.1698, 0.0133], ["N", 0.8374, 0.502, 0.0148], ["N", 0.001, 0.8323, 0.0141], ["N", 0.9977, 0.3294, 0.0128], ["Ga", 0.1666, 0.6672, 0.0555], ["Ga", 0.3338, 0.9991, 0.0558], ["Ga", 0.166, 0.1637, 0.0558], ["Ga", 0.3334, 0.5016, 0.0569], ["Ga", 0.5007, 0.8337, 0.0553], ["Ga", 0.5007, 0.3311, 0.0562], ["Ga", 0.6696, 0.6687, 0.0562], ["Ga", 0.8336, 0.0004, 0.055], ["Ga", 0.6673, 0.1672, 0.055], ["Ga", 0.834, 0.5007, 0.0556], ["Ga", 0.0002, 0.8328, 0.0554], ["Ga", 0.9968, 0.3328, 0.0555], ["N", 0.0, 0.5, 0.0695], ["N", 0.1667, 0.8333, 0.0695], ["N", 0.0, 0.0, 0.0695], ["N", 0.1667, 0.3333, 0.0695], ["N", 0.3333, 0.6667, 0.0695], ["N", 0.3333, 0.1667, 0.0695], ["N", 0.5, 0.5, 0.0695], ["N", 0.6667, 0.8333, 0.0695], ["N", 0.5, 0.0, 0.0695], ["N", 0.6667, 0.3333, 0.0695], ["N", 0.8333, 0.6667, 0.0695], ["N", 0.8333, 0.1667, 0.0695], ["Ga", 0.0, 0.5, 0.1115], ["Ga", 0.1667, 0.8333, 0.1115], ["Ga", 0.0, 0.0, 0.1115], ["Ga", 0.1667, 0.3333, 0.1115], ["Ga", 0.3333, 0.6667, 0.1115], ["Ga", 0.3333, 0.1667, 0.1115], ["Ga", 0.5, 0.5, 0.1115], ["Ga", 0.6667, 0.8333, 0.1115], ["Ga", 0.5, 0.0, 0.1115], ["Ga", 0.6667, 0.3333, 0.1115], ["Ga", 0.8333, 0.6667, 0.1115], ["Ga", 0.8333, 0.1667, 0.1115], ["N", 0.1667, 0.6667, 0.1253], ["N", 0.3333, 1.0, 0.1253], ["N", 0.1667, 0.1667, 0.1253], ["N", 0.3333, 0.5, 0.1253], ["N", 0.5, 0.8333, 0.1253], ["N", 0.5, 0.3333, 0.1253], ["N", 0.6667, 0.6667, 0.1253], ["N", 0.8333, 1.0, 0.1253], ["N", 0.6667, 0.1667, 0.1253], ["N", 0.8333, 0.5, 0.1253], ["N", 0.0, 0.8333, 0.1253], ["N", 1.0, 0.3333, 0.1253], ["Ga", 0.1667, 0.6667, 0.1673], ["Ga", 0.3333, 1.0, 0.1673], ["Ga", 0.1667, 0.1667, 0.1673], ["Ga", 0.3333, 0.5, 0.1673], ["Ga", 0.5, 0.8333, 0.1673], ["Ga", 0.5, 0.3333, 0.1673], ["Ga", 0.6667, 0.6667, 0.1673], ["Ga", 0.8333, 1.0, 0.1673], ["Ga", 0.6667, 0.1667, 0.1673], ["Ga", 0.8333, 0.5, 0.1673], ["Ga", 0.0, 0.8333, 0.1673], ["Ga", 1.0, 0.3333, 0.1673], ["N", 0.0, 0.5, 0.181], ["N", 0.1667, 0.8333, 0.181], ["N", 0.0, 0.0, 0.181], ["N", 0.1667, 0.3333, 0.181], ["N", 0.3333, 0.6667, 0.181], ["N", 0.3333, 0.1667, 0.181], ["N", 0.5, 0.5, 0.181], ["N", 0.6667, 0.8333, 0.181], ["N", 0.5, 0.0, 0.181], ["N", 0.6667, 0.3333, 0.181], ["N", 0.8333, 0.6667, 0.181], ["N", 0.8333, 0.1667, 0.181], ["Ga", 0.0, 0.5, 0.223], ["Ga", 0.1667, 0.8333, 0.223], ["Ga", 0.0, 0.0, 0.223], ["Ga", 0.1667, 0.3333, 0.223], ["Ga", 0.3333, 0.6667, 0.223], ["Ga", 0.3333, 0.1667, 0.223], ["Ga", 0.5, 0.5, 0.223], ["Ga", 0.6667, 0.8333, 0.223], ["Ga", 0.5, 0.0, 0.223], ["Ga", 0.6667, 0.3333, 0.223], ["Ga", 0.8333, 0.6667, 0.223], ["Ga", 0.8333, 0.1667, 0.223], ["N", 0.1667, 0.6667, 0.2368], ["N", 0.3333, 1.0, 0.2368], ["N", 0.1667, 0.1667, 0.2368], ["N", 0.3333, 0.5, 0.2368], ["N", 0.5, 0.8333, 0.2368], ["N", 0.5, 0.3333, 0.2368], ["N", 0.6667, 0.6667, 0.2368], ["N", 0.8333, 1.0, 0.2368], ["N", 0.6667, 0.1667, 0.2368], ["N", 0.8333, 0.5, 0.2368], ["N", 0.0, 0.8333, 0.2368], ["N", 1.0, 0.3333, 0.2368], ["H", 0.3333, 1.0, 0.2587], ["H", 0.1667, 0.1667, 0.2587], ["H", 0.3333, 0.5, 0.2587], ["H", 0.5, 0.8333, 0.2587], ["H", 0.6667, 0.6667, 0.2587], ["H", 0.6667, 0.1667, 0.2587], ["H", 0.8333, 0.5, 0.2587], ["H", 0.0, 0.8333, 0.2587], ["H", 1.0, 0.3333, 0.2587], ["Hf", 0.1762, 0.0665, 0.7214], ["Sr", 0.296, 0.5138, 0.6765], ["Sr", 0.3108, 0.6081, 0.8726], ["O", 0.2649, 0.9714, 0.7505], ["Hf", 0.8384, 0.8005, 0.9287], ["O", 0.7235, 0.8744, 0.7637], ["Sr", 0.6766, 0.6307, 0.7903], ["Hf", 0.6888, 0.6533, 0.8652], ["Hf", 0.6454, 0.782, 0.7256], ["O", 0.4247, 0.0645, 0.807], ["O", 0.3086, 0.0727, 0.9013], ["O", 0.0598, 0.0656, 0.6874], ["O", 0.9769, 0.0015, 0.6379], ["O", 0.4509, 0.408, 0.6929], ["O", 0.3849, 0.864, 0.6935], ["O", 0.1194, 0.7696, 0.8028], ["Hf", 0.0175, 0.1843, 0.6609], ["O", 0.1951, 0.3557, 0.8695], ["O", 0.4014, 0.8226, 0.7833], ["O", 0.8115, 0.1307, 0.9582], ["O", 0.0027, 0.9146, 0.7402], ["O", 0.4372, 0.9306, 0.6402], ["O", 0.3729, 0.1516, 0.6423], ["O", 0.5398, 0.7197, 0.6843], ["Sr", 0.9515, 0.4967, 0.8062], ["O", 0.4771, 0.8989, 0.85], ["Hf", 0.6557, 0.9122, 0.8725], ["O", 0.8061, 0.1448, 0.8659], ["Hf", 0.9272, 0.0206, 0.765], ["O", 0.2551, 0.4668, 0.729], ["N", 0.8751, 0.5938, 0.7647], ["O", 0.7188, 0.4695, 0.686], ["O", 0.3367, 0.1577, 0.9611], ["Hf", 0.0328, 0.3342, 0.7354], ["Hf", 0.4164, 0.4373, 0.7384], ["O", 0.9249, 0.5031, 0.8584], ["Hf", 0.3041, 0.8335, 0.8188], ["O", 0.5745, 0.0045, 0.9045], ["Hf", 0.6456, 0.6078, 0.6743], ["O", 0.8035, 0.7882, 0.6934], ["O", 0.1535, 0.1827, 0.9193], ["Hf", 0.6518, 0.9617, 0.9405], ["N", 0.628, 0.5855, 0.7331], ["Hf", 0.4456, 0.1577, 0.7667], ["O", 0.85, 0.1654, 0.7534], ["O", 0.3262, 0.6557, 0.9612], ["O", 0.0811, 0.1769, 0.7404], ["Hf", 0.8288, 0.3545, 0.6692], ["O", 0.1826, 0.8526, 0.9611], ["O", 0.2555, 0.6211, 0.8182], ["Hf", 0.7644, 0.2953, 0.8656], ["Hf", 0.2896, 0.6063, 0.7732], ["Hf", 0.0462, 0.783, 0.765], ["N", 0.7964, 0.6312, 0.9011], ["Hf", 0.852, 0.5058, 0.9343], ["O", 0.0426, 0.0524, 0.8628], ["Hf", 0.1896, 0.694, 0.9418], ["O", 0.0944, 0.4287, 0.7752], ["O", 0.9855, 0.4922, 0.6442], ["N", 0.0102, 0.5187, 0.9597], ["O", 0.7922, 0.952, 0.9105], ["O", 0.8383, 0.6682, 0.9597], ["Hf", 0.3666, 0.8576, 0.7377], ["N", 0.7255, 0.8497, 0.8376], ["Hf", 0.581, 0.933, 0.6715], ["Hf", 0.5161, 0.2759, 0.6737], ["O", 0.4499, 0.7278, 0.7387], ["O", 0.6872, 0.3774, 0.9613], ["Hf", 0.9954, 0.6963, 0.877], ["O", 0.3228, 0.2218, 0.8404], ["Sr", 0.958, 0.2196, 0.9108], ["O", 0.5163, 0.9996, 0.9617], ["O", 0.1791, 0.3245, 0.6398], ["O", 0.3996, 0.5083, 0.7789], ["Hf", 0.9287, 0.9335, 0.8305], ["O", 0.9441, 0.8652, 0.7909], ["N", 0.6268, 0.1605, 0.683], ["O", 0.6984, 0.9821, 0.708], ["O", 0.7165, 0.2857, 0.8226], ["O", 0.7876, 0.3342, 0.9094], ["N", 0.5648, 0.7112, 0.8855], ["O", 0.6745, 0.8119, 0.9602], ["O", 0.6705, 0.3398, 0.6408], ["Sr", 0.5408, 0.2008, 0.9292], ["O", 0.6155, 0.2906, 0.7407], ["Hf", 0.5189, 0.2758, 0.8296], ["O", 0.356, 0.1165, 0.6963], ["Hf", 0.3867, 0.9563, 0.8829], ["O", 0.1272, 0.8761, 0.6943], ["O", 0.8524, 0.1962, 0.6438], ["Hf", 0.973, 0.8639, 0.6681], ["O", 0.512, 0.5183, 0.6416], ["O", 0.2067, 0.8273, 0.8596], ["O", 0.5162, 0.3344, 0.7891], ["O", 0.9902, 0.9694, 0.9596], ["O", 0.0485, 0.3203, 0.6906], ["Hf", 0.2178, 0.1933, 0.8773], ["Hf", 0.7611, 0.4836, 0.7312], ["O", 0.1355, 0.8569, 0.6404], ["Sr", 0.1973, 0.3259, 0.8143], ["O", 0.9697, 0.1062, 0.8041], ["Hf", 0.1701, 0.0274, 0.9363], ["O", 0.3338, 0.2326, 0.7455], ["O", 0.8949, 0.7444, 0.8466], ["O", 0.67, 0.8962, 0.6392], ["O", 0.3173, 0.7916, 0.9079], ["O", 0.1824, 0.6961, 0.7485], ["O", 0.0293, 0.8636, 0.9108], ["N", 0.867, 0.3715, 0.7155], ["O", 0.5378, 0.0429, 0.7519], ["Hf", 0.7019, 0.1661, 0.7247], ["O", 0.5498, 0.1972, 0.8696], ["Hf", 0.301, 0.9579, 0.6678], ["Sr", 0.6576, 0.0283, 0.801], ["O", 0.5981, 0.4829, 0.8412], ["O", 0.8186, 0.692, 0.6437], ["O", 0.0438, 0.6074, 0.9094]]}, "definitions": "The barrier for holes is the channel's valence edge less the insulator's, and that for electrons is the insulator's conduction edge less the channel's. By our own rule, the glass's valence edge passes over one filled level for every 20 anions, which in oxides usually puts it 0.2 to 0.7 eV under the highest, and with nitrogen can put it further. Its conduction edge passes over up to as many empty levels that are spread over fewer than ten atoms.", "run_times": ["r²SCAN and HSE06 on the channel's crystal (4 atoms): 11 s on 16 vCPUs (Intel Xeon).", "melt, quench and vibrations of the glass with PET-MAD, 6 runs (95 atoms): 1,537 to 1,838 s each on 4 vCPUs (AMD EPYC).", "r²SCAN relaxation of the glass in the DFT code, 6 runs (95 atoms): 210 to 334 s each on 16 vCPUs (AMD EPYC).", "levels of the glass in the DFT code, once with HSE06 and twice with dielectric-dependent PBE0, 6 runs (95 atoms): 499 to 830 s each on 16 vCPUs (AMD EPYC, Intel Xeon).", "melt and quench of the insulator on the channel with PET-MAD, 10 runs (285 atoms): 581 to 1,818 s each on 16 vCPUs (AMD EPYC, Intel Xeon).", "r²SCAN relaxation of the stack in the DFT code, 10 runs (375 atoms): 458 to 1,048 s each on 16 vCPUs (AMD EPYC)."]}